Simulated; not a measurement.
{"property": "binding energies and charge levels of a defect pair", "host": "β-Si₃N₄", "formula": "Si3N4", "space_group": "P6_3/m", "defect": "B on a site of Si next to Si on a site of N", "symbol": "B_Si–Si_N", "method": "The defects' values and the gaps are calculated by DFT, and not measured. The main ones are the hybrid HSE06's, with PBE0's and r²SCAN's beside them where those were obtained. The program is the DFT code, a plane-wave PAW code, at 420 eV, with one mean-value k-point in each supercell. In every functional the cell is held at r²SCAN's lattice, and the host's sites and the distances between them are r²SCAN's. At each charge r²SCAN relaxed many starts in the small cell (sites, bonds made or broken, spins and random moves), and the best of those in the main cell. HSE06 then relaxed the best few at the charges that might be stable, with further starts where a carrier might settle on one atom. PBE0, whose gap is wider, relaxed HSE06's lowest states again. Charged cells have Kumagai and Oba's correction (Phys. Rev. B 89, 195205), by our own code, with the static permittivity. Band edges are the perfect crystal's in the same functional, a hybrid's from a coarse mesh plus r²SCAN's change to a fine one, and they aren't shifted to the measured gap. As a check of the size, r²SCAN's lowest structures were relaxed again in the large cell. There is no spin–orbit coupling, dispersion term or vibrational energy. Each run's spin is collinear and fixed. Open shells with no net spin were tried only on dangling bonds in a covalent crystal, or where some moments had turned over by themselves. Holes on separate anions were mostly tried only with parallel spins, so their net spin is undecided.", "known_error": "Against 60 measured levels of pairs, most of them in Si and none a deep one in an oxide, this method's HSE06 missed by 0.09 eV on average and by at most 0.42, so close levels or spins may be in the wrong order, and 14 of the 60 came out metastable or at or beyond a band's edge. Against 18 measured binding energies HSE06 missed by 0.21 eV on average and by at most 0.74, nearly always binding too strongly. Other functionals' values weren't checked against measurements. Levels in wide-gap oxides and nitrides are probably less sure, since they move with the share of exact exchange. The large cell moved about 95% of r²SCAN's levels and bindings by 0.09 eV or less, though it tends to move a layered host's further. Searching 61 defects again, with three times the random moves, found a lower state in HSE06 for 5 of them, by 0.2 to 0.5 eV, and at 7 of 183 stable charges.", "definitions": "The two parts are nearest neighbours of their kinds of site, and an interstitial lies beside its partner or on an atom beside it. A binding energy is the separate parts' energy less the pair's, so it's positive where they attract. At a fixed charge the parts share it in the cheapest way that their counted states allow, which may leave a hole (h⁺) or an electron (e⁻) to the crystal. At a given Fermi level each has its own stable charge, and electrons come and go at that level. A neutral defect is the lowest of its neutral state and its charged ones with their carriers given to the crystal, at the band's edge or self-trapped. Each charge has the lowest sites, shape and spin that were found for it, so a level may join states on unlike sites. Levels are thermodynamic. Stable charges, structures and unlabelled values are HSE06's. A level at or just beyond an edge is of a localised state, and may lie inside the real gap, above all where HSE06's is too narrow. Another functional's values are for the same charges, from its own valence band, and may lie outside its own gap. They're left out where no such state was obtained in it, or its lowest isn't counted. A state isn't counted if a carrier has over 30% of its weight spread on the far half of the atoms, so shallow, hydrogen-like levels are missing, and such a donor or acceptor shows as charged across the gap. Nor is one in which the host breaks down at an extreme charge, by joining its anions with more holes than the parts bring or by further atoms leaving their sites, though most that have a milder charge's shape do count, as do most pairs with v_O at +2. Such states weren't searched in full. A state's energy is its cell's less the perfect cell's, with its electrons exchanged at the valence band's top and no reservoir for its atoms. Its nearest atoms are in Å from its middle. An atom's moment is the spin in its share of the cell, which can be a neighbour's dangling bond's. A small v is a vacancy.", "notes_with_values_in_HSE06_unless_they_name_another_method": ["Some of these results are doubtful; see the notes after them."], "band_gap_eV": {"HSE06": 5.78, "PBE0": 6.54, "r2SCAN": 4.99}, "binding_energies": {"at_fixed_charge": [{"reaction": "B_Si(0) + Si_N(+2) → B_Si–Si_N(+2)", "binding_eV": {"HSE06": 3.9, "PBE0": 3.91, "r2SCAN": 3.61, "r2SCAN_in_the_large_cell": 3.56}}, {"reaction": "B_Si(0) + Si_N(+1) → B_Si–Si_N(+1)", "binding_eV": {"HSE06": 2.6, "PBE0": 2.61, "r2SCAN": 2.53, "r2SCAN_in_the_large_cell": 2.5}}, {"reaction": "B_Si(-1) + Si_N(+1) → B_Si–Si_N(0)", "binding_eV": {"HSE06": 1.72, "PBE0": 1.72, "r2SCAN": 1.71, "r2SCAN_in_the_large_cell": 1.66}}, {"reaction": "B_Si(-1) + Si_N(-1) → B_Si–Si_N(-2)", "binding_eV": {"HSE06": 0.21, "PBE0": 0.21, "r2SCAN": 0.24, "r2SCAN_in_the_large_cell": 0.22}}], "by_fermi_level_in_HSE06": [{"fermi_level": "the valence band's top", "reaction": "B_Si(0) + Si_N(+2) → B_Si–Si_N(+2)", "binding_eV": {"HSE06": 3.9}}, {"fermi_level": "mid-gap", "reaction": "B_Si(-1) + Si_N(+1) → B_Si–Si_N(0)", "binding_eV": {"HSE06": 1.72}}, {"fermi_level": "the conduction band's bottom", "reaction": "B_Si(-1) + Si_N(-1) → B_Si–Si_N(-2)", "binding_eV": {"HSE06": 0.21}}], "between_neutral_defects_in_HSE06": {"binding_eV": {"HSE06": 4.59}, "with_their_carriers_in_the_crystal": []}}, "stable_charges_in_HSE06": [2, 1, 0, -2], "charge_transition_levels": [{"transition": "(+2/+1)", "above_valence_band_eV": {"HSE06": 1.52, "PBE0": 1.9, "r2SCAN": 0.84, "r2SCAN_in_the_large_cell": 0.83}, "below_conduction_band_in_HSE06_eV": 4.26}, {"transition": "(+1/0)", "above_valence_band_eV": {"HSE06": 1.69, "PBE0": 2.06, "r2SCAN": 1.16, "r2SCAN_in_the_large_cell": 1.17}, "below_conduction_band_in_HSE06_eV": 4.09}, {"transition": "(0/-2)", "above_valence_band_eV": {"HSE06": 3.99, "PBE0": 4.37, "r2SCAN": 3.3, "r2SCAN_in_the_large_cell": 3.3}, "below_conduction_band_in_HSE06_eV": 1.78}], "levels_of_metastable_charges_between": [{"transition": "(0/-1)", "above_valence_band_eV": {"HSE06": 4.26, "r2SCAN": 3.54}, "below_conduction_band_in_HSE06_eV": 1.51}, {"transition": "(-1/-2)", "above_valence_band_eV": {"HSE06": 3.72, "r2SCAN": 3.06}, "below_conduction_band_in_HSE06_eV": 2.06}], "parts_alone": {"B_Si": {"stable_charges_in_HSE06": [0, -1], "charge_transition_levels": [{"transition": "(0/-1)", "above_valence_band_eV": {"HSE06": 0.81, "PBE0": 1.18, "r2SCAN": 0.34, "r2SCAN_in_the_large_cell": 0.33}, "below_conduction_band_in_HSE06_eV": 4.97}]}, "Si_N": {"stable_charges_in_HSE06": [2, 1, -1], "charge_transition_levels": [{"transition": "(+2/+1)", "above_valence_band_eV": {"HSE06": 0.22, "PBE0": 0.59, "r2SCAN": -0.24, "r2SCAN_in_the_large_cell": -0.23}, "below_conduction_band_in_HSE06_eV": 5.55}, {"transition": "(+1/-1)", "above_valence_band_eV": {"HSE06": 3.23, "PBE0": 3.62, "r2SCAN": 2.57, "r2SCAN_in_the_large_cell": 2.58}, "below_conduction_band_in_HSE06_eV": 2.54}], "levels_of_metastable_charges_between": [{"transition": "(+1/0)", "above_valence_band_eV": {"HSE06": 3.68, "PBE0": 4.06, "r2SCAN": 2.96, "r2SCAN_in_the_large_cell": 2.99}, "below_conduction_band_in_HSE06_eV": 2.1}, {"transition": "(0/-1)", "above_valence_band_eV": {"HSE06": 2.79, "PBE0": 3.18, "r2SCAN": 2.18, "r2SCAN_in_the_large_cell": 2.16}, "below_conduction_band_in_HSE06_eV": 2.99}]}}, "states": [{"method": "HSE06", "charge": 4, "stable_for_fermi_levels_eV": null, "net_spin_μB": 0, "structure": "One B lies 0.80 Å from a 4-fold site of Si, with 3 N at 1.43 to 1.62 Å and 1 Si at 2.27 Å. One Si lies between the sites, with 2 N at 1.83 Å, 1 B at 2.27 Å and 1 Si at 2.47 Å. A 3-fold site of N is empty, 2.51 Å from the B and 1.01 Å from the Si. Those two atoms are 2.27 Å apart.", "energy_eV": {"HSE06": 231.711}, "of_which_Kumagai_Oba_correction_eV": 3.326}, {"method": "HSE06", "charge": 3, "stable_for_fermi_levels_eV": null, "net_spin_μB": 1, "structure": "One B lies 0.78 Å from a 4-fold site of Si, with 3 N at 1.43 to 1.59 Å and 1 Si at 2.32 Å. One Si lies 0.91 Å from a 3-fold site of N, with 2 N at 1.84 to 1.91 Å, 1 B at 2.32 Å and 2 Si at 2.35 to 2.48 Å. Those two atoms are 2.32 Å apart. Its largest moments, in μB, are 0.32 on Si and 0.11 on Si.", "energy_eV": {"HSE06": 231.173}, "of_which_Kumagai_Oba_correction_eV": 1.873}, {"method": "HSE06", "charge": 2, "stable_for_fermi_levels_eV": [0.0, 1.52], "net_spin_μB": 0, "structure": "One Si lies 0.82 Å from a 3-fold site of N, with 2 N at 1.87 to 2.00 Å, 2 Si at 2.23 to 2.32 Å and 1 B at 2.35 Å. One B lies 0.77 Å from a 4-fold site of Si, with 3 N at 1.43 to 1.57 Å. Those two atoms are 2.35 Å apart.", "energy_eV": {"HSE06": 231.047}, "of_which_Kumagai_Oba_correction_eV": 0.853, "nearest_atoms": ["Si -0.92 -0.60 0.42", "B 0.92 0.60 -0.42", "N 0.30 1.88 -0.34", "N 1.20 -0.14 -1.65", "N 0.99 -0.23 0.91", "N -1.27 -0.55 2.26", "Si -1.43 -2.65 -0.28", "Si -2.75 0.65 -0.29"]}, {"method": "HSE06", "charge": 1, "stable_for_fermi_levels_eV": [1.52, 1.69], "net_spin_μB": 1, "structure": "One Si lies 0.56 Å from a 3-fold site of N, with 1 N at 1.94 Å, 1 B at 2.17 Å and 2 Si at 2.21 Å. One B lies 0.55 Å from a 4-fold site of Si, with 3 N at 1.51 to 1.55 Å and 1 Si at 2.17 Å. Those two atoms are 2.17 Å apart. Its largest moments, in μB, are 0.34 on Si, 0.15 on B, 0.12 on N and 0.12 on N.", "energy_eV": {"HSE06": 232.565}, "of_which_Kumagai_Oba_correction_eV": 0.22, "nearest_atoms": ["Si -0.95 -0.47 0.27", "B 0.95 0.47 -0.27", "N 0.44 1.88 -0.27", "N 1.38 -0.15 -1.58", "N 1.44 -0.12 1.07", "N -1.09 -0.49 2.20", "Si -1.28 -2.59 -0.25", "Si -2.75 0.71 -0.26"]}, {"method": "HSE06", "charge": 0, "stable_for_fermi_levels_eV": [1.69, 3.99], "net_spin_μB": 0, "structure": "One Si lies 0.49 Å from a 3-fold site of N, with 1 B at 1.97 Å, 1 N at 2.02 Å and 2 Si at 2.19 Å. One B lies 0.38 Å from a 4-fold site of Si, with 3 N at 1.58 to 1.59 Å and 1 Si at 1.97 Å. Those two atoms are 1.97 Å apart.", "energy_eV": {"HSE06": 234.252}, "of_which_Kumagai_Oba_correction_eV": 0, "nearest_atoms": ["Si -0.87 -0.41 0.21", "B 0.87 0.41 -0.21", "N 0.54 1.96 -0.25", "N 1.46 -0.13 -1.58", "N 1.59 -0.06 1.14", "N -1.01 -0.47 2.22", "Si -1.23 -2.53 -0.23", "Si -2.70 0.72 -0.24"]}, {"method": "HSE06", "charge": -1, "stable_for_fermi_levels_eV": null, "net_spin_μB": 1, "structure": "One Si lies on a 3-fold site of N, with 1 B at 1.92 Å, 2 Si at 2.13 to 2.14 Å and 1 N at 2.76 Å. One B lies 0.41 Å from a 4-fold site of Si, with 3 N at 1.58 to 1.60 Å and 1 Si at 1.92 Å. Those two atoms are 1.92 Å apart. Its largest moments, in μB, are 0.54 on Si.", "energy_eV": {"HSE06": 238.517}, "of_which_Kumagai_Oba_correction_eV": 0.2}, {"method": "HSE06", "charge": -2, "stable_for_fermi_levels_eV": [3.99, 5.78], "net_spin_μB": 0, "structure": "One B lies 0.32 Å from a 4-fold site of Si, with 3 N at 1.53 to 1.69 Å and 1 Si at 1.93 Å. One Si lies 0.96 Å from a 3-fold site of N, with 1 B at 1.93 Å, 2 Si at 2.16 to 2.17 Å and 2 N at 2.60 to 2.61 Å. Those two atoms are 1.93 Å apart.", "energy_eV": {"HSE06": 242.233}, "of_which_Kumagai_Oba_correction_eV": 0.813, "nearest_atoms": ["B -0.96 -0.10 0.00", "Si 0.96 0.10 0.00", "N -2.06 0.96 0.00", "N -0.93 -0.97 1.44", "N -0.92 -0.98 -1.44", "Si 1.60 1.51 1.51", "Si 1.60 1.51 -1.52"], "next_state_found": {"method": "HSE06", "higher_by_eV": {"HSE06": 0.32}, "net_spin_μB": 0, "structure": "One B lies on a 4-fold site of Si, with 3 N at 1.59 to 1.62 Å and 1 Si at 1.92 Å. One Si lies 0.53 Å from a 3-fold site of N, with 1 B at 1.92 Å, 3 Si at 2.12 to 2.43 Å and 1 N at 2.60 Å. Those two atoms are 1.92 Å apart."}}, {"method": "HSE06", "charge": -3, "stable_for_fermi_levels_eV": null, "net_spin_μB": 1, "structure": "One B lies 0.74 Å from a 4-fold site of Si, with 2 N at 1.50 to 1.56 Å and 2 Si at 1.91 to 2.22 Å. One Si lies between the sites, with 1 B at 1.91 Å, 2 Si at 2.17 to 2.22 Å and 2 N at 2.58 to 2.70 Å. A 3-fold site of N is empty, 1.97 Å from the B and 1.03 Å from the Si. Those two atoms are 1.91 Å apart. Its largest moments, in μB, are 0.45 on B and 0.13 on Si.", "energy_eV": {"HSE06": 248.466}, "of_which_Kumagai_Oba_correction_eV": 1.832}, {"method": "HSE06", "charge": -4, "stable_for_fermi_levels_eV": null, "net_spin_μB": 0, "structure": "One B lies between the sites, with 1 N at 1.61 Å and 4 Si at 1.90 to 2.16 Å. One Si lies between the sites, with 1 B at 1.90 Å and 2 N at 1.91 to 1.92 Å. A 3-fold site of N is empty, 1.16 Å from the B and 1.53 Å from the Si. A 4-fold site of Si is empty, 1.30 Å from the B and 1.14 Å from the Si. The two empty sites are 1.73 Å apart. Those two atoms are 1.90 Å apart. Of the host's other atoms, these have drawn together: Si–Si from 2.91 to 2.35 Å.", "energy_eV": {"HSE06": 254.107}, "of_which_Kumagai_Oba_correction_eV": 3.244}, {"method": "HSE06", "charge": -5, "stable_for_fermi_levels_eV": null, "net_spin_μB": 1, "structure": "One B lies between the sites, with 4 Si at 1.91 to 1.98 Å. A 3-fold site of N is empty, 1.21 Å from the B. Of the host's other atoms, these have drawn together: Si–Si from 3.00 to 2.30 Å. Of the host's other atoms, these have drawn apart: Si–N from 1.73 to 2.76 Å. Its largest moments, in μB, are 0.14 on B and 0.13 on Si.", "energy_eV": {"HSE06": 260.654}, "of_which_Kumagai_Oba_correction_eV": 5.057}], "search": {"charges_tried": [-6, -5, -4, -3, -2, -1, 0, 1, 2, 3, 4], "r2SCAN_relaxations_in_the_small_cell": 592, "r2SCAN_relaxations_in_the_main_cell": 94, "HSE06_relaxations": 31}, "host_crystal": {"lattice": "relaxed in r²SCAN", "primitive_cell_Å": ["0.0000 0.0000 -2.9056", "3.8027 -6.5865 0.0000", "-7.6055 0.0000 0.0000"], "atoms_Å": ["Si -4.0126 -3.9121 -2.1792", "Si 0.2099 -2.6744 -0.7264", "Si 1.3817 -5.4311 -0.7264", "Si -5.1844 -1.1554 -2.1792", "Si -2.2112 -1.5190 -2.1792", "Si -1.5916 -5.0676 -0.7264", "N -3.8027 -2.1955 -2.1792", "N 0.0000 -4.3910 -0.7264", "N -2.4278 -4.6168 -2.1792", "N -1.3750 -1.9697 -0.7264", "N -4.8211 -4.4109 -0.7264", "N 1.0184 -2.1756 -2.1792", "N 1.4094 -6.3806 -2.1792", "N -5.2121 -0.2059 -0.7264"], "static_permittivity_in_r2SCAN_xx_yy_zz": [7.7, 7.7, 7.7], "supercells": {"small": {"atoms": 84, "nearest_image_Å": 9.6}, "main": {"atoms": 168, "nearest_image_Å": 13.2, "matrix": [[0, 2, 1], [0, 1, -1], [-4, -1, 0]], "k_point": [0.105, -0.188, -0.292]}, "large": {"atoms": 336, "nearest_image_Å": 16.3}}}, "notes_on_the_results": {"notes_with_values_in_HSE06_unless_they_name_another_method": ["B_Si–Si_N(0) is metastable: in r²SCAN the same atoms are 2.09 eV lower as another defect, which isn't counted and wasn't itself searched. There: One B lies 0.64 Å from a 3-fold site of N, with 1 N at 1.82 Å and 3 Si at 1.93 Å.", "B_Si–Si_N(-2) is metastable: in r²SCAN the same atoms are 2.88 eV lower as another defect, which isn't counted and wasn't itself searched. There: One B lies 0.33 Å from a 3-fold site of N, with 4 Si at 1.84 to 2.01 Å. Of the host's other atoms, these have drawn apart: Si–N from 1.73 to 2.51 Å.", "In r²SCAN, at some Fermi levels, the atoms of B_Si–Si_N are lower as another defect of charge -2, which isn't counted. There: One B lies 0.33 Å from a 3-fold site of N, with 4 Si at 1.84 to 2.01 Å. Of the host's other atoms, these have drawn apart: Si–N from 1.73 to 2.51 Å.", "As the cell gives it, Si_N would also take the charge -3 within 0.3 eV of the conduction band. That isn't counted, as those electrons may be the host's own, and so may those of any level as near to that band.", "Si_N(-5) has a state in which atoms of the host have left their sites to take the further electrons, which isn't counted. It would lie under the more positive charges for a Fermi level above 5.75 eV.", "Si_N(+3) has a state in which atoms of the host have joined or left their sites to take the further holes, which isn't counted. It would lie under the less positive charges for a Fermi level below 0.23 eV."]}, "run_times": ["search of many r²SCAN relaxations, four at a time, in the small cell, 15 runs (84 atoms): 493 to 1,230 s each on 16 vCPUs (AMD EPYC).", "r²SCAN relaxation, in the main cell, 99 runs: 25 to 276 s each on 8 vCPUs (AMD EPYC, Intel Xeon).", "HSE06 band edges, in the primitive cell (14 atoms): 13 s on 32 vCPUs (AMD EPYC).", "r²SCAN band edges, in the primitive cell, 2 runs (14 atoms): 4 to 16 s each on 32 vCPUs (AMD EPYC).", "HSE06 relaxation, in the main cell, 32 runs: 5 to 13 s each on one H100.", "r²SCAN relaxation, in the large cell: 35 s on 32 vCPUs (AMD EPYC).", "r²SCAN relaxation, in the large cell, 6 runs: 6 to 10 s each on one H100.", "PBE0 relaxation, in the main cell, 7 runs: 5 to 9 s each on one H100.", "PBE0 band edges, in the primitive cell (14 atoms): 11 s on 32 vCPUs (AMD EPYC)."]}